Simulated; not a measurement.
{"formula": "C4H3N3", "space_group": "Pc", "property": "orbital make-up of the electronic states", "method": {"name": "r²SCAN+rVV10, with Löwdin's projections of the states", "program": "our DFT code", "known_error": "In our tests on 61 crystals, our DFT code and VASP agreed within 0.05 eV on a centre and 1 point on a share nine times in ten, but another choice of orbitals often changes a share by 10 to 60% of itself, and typically moves a centre by 0.1 eV, or by 0.3 for an early metal's d and 0.7 for a metal's p."}, "notes": ["Our DFT code projects the states on free atoms' orbitals, made orthogonal by Löwdin's method, and our own script averages over energy, so counts and shares are approximate.", "A shell's centre is the mean energy of the middle 80% of its filled states, over all its element's atoms, and its marks are the means around their 10% and 90% points. Its count includes its share of the bonds, so a formally empty shell has one too.", "Energies are from the valence-band top, and states are counted down to −12 eV. A shell may have gaps between its marks, so its centre is a mean and needn't be a level. Weight in a distant band can pull a mark far out, and the centre too.", "The shares of the highest filled and the lowest empty state are means over any states that are degenerate with them. Those within 0.3 eV can differ, since a flatter band nearby can outweigh that state.", "The rest of the states lies in shells that aren't named, such as most elements' outer s, or in no orbital, as between the atoms.", "The remaining notes are on the crystal's structure and ground state.", "In a crystal of molecules, the gap in r²SCAN+rVV10 was typically 35 to 45% narrower than by G₀W₀ in our tests."], "caution": "Some of these results are doubtful; see the notes after them.", "values": {"filled_shells": {"C 2p": {"electrons_per_atom": 2.6, "centre_eV": -4.82, "lower_mark_eV": -10.0, "upper_mark_eV": -0.3}, "H 1s": {"electrons_per_atom": 0.6, "centre_eV": -6.86, "lower_mark_eV": -10.3, "upper_mark_eV": -4.6}, "N 2p": {"electrons_per_atom": 3.6, "centre_eV": -3.78, "lower_mark_eV": -9.1, "upper_mark_eV": -1.1}}, "shares_within_0.3_eV_of_the_valence_band_top_percent": {"C 2p": 78, "N 2p": 21, "the rest": 1}, "shares_within_0.3_eV_of_the_conduction_band_bottom_percent": {"C 2p": 57, "N 2p": 37, "H 1s": 1, "the rest": 5}, "shares_of_the_highest_filled_state_percent": {"C 2p": 78, "N 2p": 21, "the rest": 1}, "shares_of_the_lowest_empty_state_percent": {"C 2p": 58, "N 2p": 36, "the rest": 5}}, "structure": {"cell": {"a": 5.607, "b": 3.606, "c": 10.168, "beta": 97.26}, "sites": [["C", "2a", 0, 0.0751, 0], ["C", "2a", 0.3305, 0.1528, 0.4378], ["C", "2a", 0.3392, 0.1623, 0.5739], ["C", "2a", 0.5269, 0.3008, 0.6656], ["H", "2a", 0.056, 0.0358, 0.794], ["H", "2a", 0.4568, 0.2422, 0.3726], ["H", "2a", 0.8247, 0.2023, 0.9911], ["N", "2a", 0.1142, 0.0023, 0.3933], ["N", "2a", 0.1302, 0.018, 0.6119], ["N", "2a", 0.6808, 0.4162, 0.7414]], "relaxed_in": "r²SCAN+rVV10", "starting_structure": "a measured one from the Crystallography Open Database"}, "ground_state": {"method": "r²SCAN+rVV10", "program": "our DFT code", "energy_above_hull_meV_per_atom": 247, "magnetic_order": "none"}, "notes_on_the_results": {"notes": ["What a shell has below the lowest energy that is counted, as in the 2s bands of N, O and F, is left out, so its count can be short. That limit may run through a band here, so the marks and centres of C 2p and H 1s may depend on it.", "The remaining notes are on the crystal's structure and ground state.", "Its volume ends 5% smaller than in the measured structure from which it began. The calculation leaves out thermal and zero-point expansion."]}, "run_times": {"this_property": ["Our DFT code, r²SCAN+rVV10 single point with density of states (20 atoms, 105 k-points, 900-point k-mesh for the density of states): 42 s on 16 vCPUs (AMD EPYC)."]}}